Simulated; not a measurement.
{"formula": "BaCa(CO3)2", "space_group": "P2_1/m", "property": "point defect", "of": {"defect": "interstitial H"}, "method": {"name": "DD-RSH-CAM supercell at one k-point, with the atoms held where r²SCAN left them after a search in PBEsol, and corrected for its size", "program": "VASP 6.6.1, with our DFT code for the band gap and the permittivities, and pydefect 0.10.1 for the correction", "known_error": "Hydrogen's levels were 0.13 eV from measured ones on average in eight semiconductors, though in wide gaps it came out deep where a shallow state is also seen."}, "notes": ["Charges from +1 to −1 were calculated, in a supercell of 80 atoms whose images lie 10.3 Å apart. There, at one mean-value k-point, away from Γ, VASP relaxed eleven defect structures with PBEsol, and then, with r²SCAN, the best at each charge that the defect held. A relaxation stops, often at its first step in the second functional, once it is predicted to gain under 4 meV more in the first or 8 meV in the second, and that gain is counted. One that runs out of steps may have up to 50 meV left. The size correction (after Kumagai and Oba) uses a static permittivity of 7.4 to 9.6 by axis.", "VASP then ran DD-RSH-CAM on four of the defect's structures and on the perfect cell, with the atoms held. Those are the states that were stable in r²SCAN or might become so, and the hybrid hasn't tested any other charge. The valence-band top is the perfect cell's highest level, moved by r²SCAN's step from its k-point to the true top, and the gap of 9.4 eV is DD-RSH-CAM's by our DFT code. DD-RSH-CAM's share of exact exchange falls from 100% at short range to 37% at long range, which is the inverse of the crystal's electronic permittivity, and is half way between at 0.3 Å.", "Only its likeliest places were calculated, so a lower one may have been missed. Only the nearest neighbours are listed, so longer bonds may be left out.", "In our tests on nine oxides of Zn, Cd or main-group metals, DD-RSH-CAM's gap was always wider than the measured one, by 0.7 eV on average. So this gap may be too wide, and levels may lie nearer one edge or both than is given.", "The remaining notes are on the crystal's structure and ground state.", "The gap in r²SCAN is typically 20 to 30% too narrow, by our tests."], "caution": "Some of these results are doubtful; see the notes after them.", "values": {"host_band_gap_eV": 9.44, "stable_charges": [1, -1], "transition_levels": [{"charges": "+1/-1", "above_valence_band_eV": 5.24, "below_conduction_band_eV": 4.2}]}, "structure": {"cell": {"a": 6.541, "b": 5.249, "c": 8.094, "beta": 106.21}, "sites": [["Ba", "2e", 0.2102, 0.25, 0.3518], ["Ca", "2e", 0.3038, 0.25, 0.8767], ["C", "2e", 0.7478, 0.25, 0.399], ["C", "2e", 0.7531, 0.25, 0.8854], ["O", "2e", 0.64, 0.25, 0.5085], ["O", "2e", 0.9374, 0.25, 0.8638], ["O", "4f", 0.1923, 0.5382, 0.6538], ["O", "4f", 0.3475, 0.5394, 0.1064]], "relaxed_in": "r²SCAN", "starting_structure": "a measured one from the Crystallography Open Database"}, "ground_state": {"method": "r²SCAN", "program": "our DFT code", "energy_above_hull_meV_per_atom": 0, "magnetic_order": "none"}, "notes_on_the_results": {"notes": ["As the Fermi level rises through the gap, the defect's charge goes from +1 to −1. (+1/−1) lies 5.24 eV above the valence-band top and 4.20 eV below the conduction-band bottom. It takes more than one electron at once (negative U), and there the charge 0 lies 1.73 eV higher.", "Counting from the valence-band top, the study from r²SCAN's energies, in HSE06's gap of 6.7 eV, has (+1/−1) at 3.29 eV. That puts (+1/−1) 3.43 eV below HSE06's conduction-band bottom.", "At a charge of +1, it has 2 O at 1.18 to 1.26 Å. At a charge of −1, it has 1 C at 1.12 Å.", "At a charge of −1, DD-RSH-CAM leaves a force of 1.0 eV/Å, net of any in the perfect cell, on an atom, so that state might gain up to some tenths of an eV by relaxing."]}, "run_times": {"this_property": ["Our DFT code, r²SCAN DFPT permittivity and Born charges with their ground state (20 atoms, 36 k-points, further k-points of its own for the field's response): 12 s on 16 vCPUs (AMD EPYC).", "Our DFT code, RPA@r²SCAN dielectric matrix at one q-point with its ground state (20 atoms, 2 k-points, 1,113 empty bands, 150 eV screening cutoff): 30 s on 16 vCPUs (AMD EPYC).", "Our DFT code, DD-RSH-CAM single point (20 atoms, 24 k-points): 56 s on 16 vCPUs (AMD EPYC).", "Our DFT code, DD-RSH-CAM's screened stand-in single point with band energies (20 atoms, 24 k-points, bands at 2 k-points): 1.8 min on 16 vCPUs (AMD EPYC).", "Our DFT code, r²SCAN single point (20 atoms, 36 k-points): 9 s on 4 vCPUs (AMD EPYC).", "Our DFT code, HSE06 single point with band energies (20 atoms, 24 k-points, bands at 2 k-points): 53 s on 16 vCPUs (AMD EPYC).", "Our DFT code, r²SCAN single point with band energies (20 atoms, 72 k-points, bands at 4 k-points): 15 s on 4 vCPUs (AMD EPYC).", "Our DFT code, r²SCAN DFPT Γ-point phonons, permittivity and Born charges with their ground state (20 atoms, 36 k-points, further k-points of its own for the field's response): 36 s on 16 vCPUs (AMD EPYC).", "pydefect, finite-size charge corrections, 21 runs: 2 to 3 s each on 4 vCPUs, summing to 44 s.", "Its runs, timed or not, include those on the perfect crystal, and the semilocal search for the defect's structures."]}}